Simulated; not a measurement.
{"formula": "Te6O11Br2", "space_group": "Cmcm", "property": "refractive index and optical absorption", "method": {"name": "r²SCAN+rVV10 by independent particles, moved to HSE06's gap, without excitons, local fields, phonons or spin–orbit coupling", "program": "dft", "known_error": "In our tests on 54 crystals with direct gaps over 1.2 eV, it missed the refractive index measured below the gap by 3% on average, while Abbe numbers were about a quarter too high, and absorption near the edge was often only half the measured."}, "notes": ["Local fields would lower the index and the absorption most for light polarised perpendicular to its chains. If p, d or f levels of Te form a band edge, spin–orbit coupling mixes them, which can brighten a weak or forbidden transition, though not one that parity forbids, and can shrink the spread between polarisations.", "The onsets share the error of HSE06's gap. In our tests on 150 semiconductors to which it gave 1 to 4 eV, HSE06 missed the measured gap by 0.3 eV on average, and was up to about 1 eV too narrow in ionic ones.", "The remaining notes are on the crystal's structure and ground state.", "The gap in r²SCAN+rVV10 is typically 20 to 30% too narrow, by our tests.", "With spin–orbit coupling a gap in r²SCAN+rVV10 is usually too narrow, so it needn't be nearer the real one than the gap without."], "caution": "Some of these results are doubtful; see the notes after them.", "values": {"refractive_index_at_long_wavelengths": 2.28, "electronic_permittivity": 5.22, "refractive_index_at_589_nm": 2.39, "refractive_index_at_589_nm_by_polarisation": {"along a": 2.35, "along b": 2.45, "along c": 2.37}, "birefringence_at_long_wavelengths": 0.084, "birefringence_at_589_nm": 0.102, "abbe_number": 16, "onset_of_direct_absorption_at_1_per_μm_eV": 3.9, "onset_above_band_gap_eV": 0.23, "onset_of_direct_absorption_at_10_per_μm_eV": 4.06, "direct_absorption_at_589_nm_per_μm": 0, "efficiency_of_an_ideal_solar_cell_0.5_μm_thick_by_direct_absorption_percent": 0.1}, "structure": {"cell": {"a": 11.804, "b": 6.886, "c": 15.523}, "sites": [["Te", "8f", 0, 0.0733, 0.1399], ["Te", "16h", 0.1561, 0.37, 0.5861], ["Br", "8g", 0.1707, 0.3125, 0.25], ["O", "4c", 0, 0.9334, 0.25], ["O", "8f", 0, 0.4225, 0.6135], ["O", "16h", 0.1194, 0.0802, 0.5941], ["O", "16h", 0.1501, 0.3353, 0.0358]], "relaxed_in": "r²SCAN+rVV10", "starting_structure": "a measured one from the Crystallography Open Database"}, "ground_state": {"method": "r²SCAN+rVV10", "program": "dft", "energy_above_hull_meV_per_atom": 0, "magnetic_order": "none"}, "notes_on_the_results": {"notes": ["Every transition is moved up by 0.60 eV, which makes the least direct gap 3.68 eV, as in HSE06. That is also its band gap.", "The transition across r²SCAN+rVV10's least direct gap, at Γ, is forbidden or nearly so: its Kane energy 2|p|²/m is under 0.01 eV. The first transition at that point whose mean Kane energy is 1 eV or more lies 1.00 eV higher.", "Some polarisation reaches 1 per μm at 3.89 eV, and at 4.01 eV all of them do, a spread of 0.12 eV. By axis, it is first reached at 3.90 eV along a, 3.89 eV along b and 4.01 eV along c.", "Up to 11 eV, the mean ε₂, smoothed by 0.1 eV, has a peak of 7.7 at 5.4 eV.", "Spin–orbit coupling, which is left out, narrows the least direct gap by 0.13 eV, and may move the onsets by as much.", "The remaining notes are on the crystal's structure and ground state.", "The ground state's band edges weren't searched for again with spin–orbit coupling, so its gap with that may be too wide."]}, "run_times": {"this_property": ["HSE06 single point with band energies (38 atoms, 12 k-points, bands at 3 k-points): 44 s on 16 vCPUs (AMD EPYC).", "r²SCAN+rVV10 single point with independent-particle optics (38 atoms, 32 k-points, 304 bands, k·p interpolation between the k-points): 56 s on 16 vCPUs (AMD EPYC).", "r²SCAN+rVV10 single point with independent-particle optics (38 atoms, 32 k-points, 1 k-point for the optics, 63 empty bands): 27 s on 16 vCPUs (AMD EPYC).", "Together these used 34 vCPU-minutes."]}}